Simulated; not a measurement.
{"formula": "BaCa2Al9", "space_group": "R-3m", "property": "core-level binding energy in X-ray photoemission", "of": {"line": "Ba 3d5/2"}, "method": {"name": "HSE06 without the valence electrons' spin–orbit coupling, with a core electron lifted to the Fermi level on one atom in a supercell of 48 atoms, and the valence electrons relaxed (ΔSCF)", "program": "dft", "known_error": "In our tests without moments, this calculation in HSE06 put 15 measured lines of elements past Ti too low by 0.4 to 2.8 eV, and in our runs it put the 3d lines of Ba and Cs about 5 eV below estimates that add r²SCAN's shift to the metal's measured line, so only differences between one element's crystals should be set against measurements."}, "notes": ["The energies are the calculation's own, with no measured line to set their scale. In the supercell, the DFT code's search for a lower state of the electrons was off. Satellites, vibrations and surfaces are left out."], "values": {"binding_energy_from_the_fermi_level_eV": 775.01, "counted_from": "the Fermi level"}, "structure": {"cell": {"a": 5.769, "c": 26.679}, "sites": [["Ba", "3a", 0, 0, 0], ["Ca", "6c", 0, 0, 0.1422], ["Al", "3b", 0, 0, 0.5], ["Al", "6c", 0, 0, 0.3358], ["Al", "18h", 0.1629, 0.8371, 0.2498]], "relaxed_in": "r²SCAN", "starting_structure": "a calculated one from the Alexandria database"}, "ground_state": {"method": "r²SCAN", "program": "dft", "energy_above_hull_meV_per_atom": 41, "magnetic_order": "none"}, "notes_on_the_results": {"notes": ["The same calculation in plain r²SCAN gives 777.93 eV. Part of that difference is the core's own, and alike in all of the element's crystals."]}, "run_times": {"this_property": ["HSE06 single point (12 atoms, 108 k-points): 20 s on 16 vCPUs (Intel Xeon).", "HSE06 ΔSCF core-level binding energy from a ground state and a spin-polarised core-hole run (48 atoms, 3×3×3 k-mesh): 9.7 min on 32 vCPUs (Intel Xeon).", "r²SCAN single point (12 atoms, 108 k-points): 13 s on 4 vCPUs (Intel Xeon).", "r²SCAN ΔSCF core-level binding energy from a ground state and a spin-polarised core-hole run (48 atoms, 3×3×3 k-mesh): 95 s on 16 vCPUs (Intel Xeon).", "Together these used 5.7 vCPU-hours."]}}